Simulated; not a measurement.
{"formula": "NaInO2", "space_group": "R-3m", "property": "the gap and the moments in a hybrid functional", "method": {"name": "a hybrid functional, starting from the crystal as relaxed in r²SCAN", "program": "dft", "settings": {"hybrid": "r2SCANh"}, "run_in": "r²SCANh", "as_run": ["The DFT code calculated the crystal as relaxed in r²SCAN, with no atom moved, in r²SCANh, which has 10% exact exchange at every range, with the rest of exchange and correlation from r²SCAN."], "in_general": "Bands and any moments are made self-consistent in the hybrid from the ground state's magnetic order, with atoms held and without spin–orbit coupling. The less a crystal screens, the more exact exchange it needs. In our tests against 125 nonmagnetic solids' measured gaps, HSE06 was mostly nearer where PBE0 gave under 5 eV, which averaged 0.5 too wide. PBE0 was nearer above. Beyond 6.5 eV both fell short. The DFT code gives the levels and the moments, and our own scripts find the band edges among them."}, "notes": ["The DFT code calculated the crystal as relaxed in r²SCAN, with no atom moved, in r²SCANh, which has 10% exact exchange at every range, with the rest of exchange and correlation from r²SCAN."], "values": {"band_gap_by_r²SCANh_in_eV": 3.47}, "structure": {"cell": {"a": 3.241, "c": 16.317}, "sites": [["Na", "3a", 0, 0, 0], ["In", "3b", 0, 0, 0.5], ["O", "6c", 0, 0, 0.2381]], "relaxed_in": "r²SCAN", "starting_structure": "a calculated one from the Materials Project"}, "notes_on_the_results": {"notes": ["Band gap (r²SCANh): 3.47 eV, indirect, from the zone-boundary point k = (0, 0, 1.5) to Γ. The least direct gap is 3.55 eV, at Γ. r²SCAN's own gap is 2.69 eV, and its least direct gap is 2.77 eV. Here k is in the reciprocal axes of the conventional cell."]}, "run_times": {"this_calculation": ["r²SCANh single point with band energies (4 atoms, 196 k-points, bands at 3 k-points): 5 s on 16 vCPUs (AMD EPYC)."]}}